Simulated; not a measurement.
{"formula": "Zr2In", "space_group": "C2/m", "property": "Bader charges", "method": {"name": "r²SCAN, with Bader's analysis of the density", "program": "our DFT code", "known_error": "In our tests on over 100 crystals, our DFT code's and VASP's mean charges of an element differed by 0.01 e in the median, and by about 0.3 e at most, in perchlorates, where our DFT code's match a calculation with all the electrons."}, "notes": ["Sites are numbered by element in the order of the structure's list, and are given only where an element's atoms differ by 0.05 e or more.", "A Bader charge is not an oxidation state: in a salt it's usually smaller, and in an alloy it also counts how the atoms share the space.", "Our own script averages the atoms' charges, and gives any maximum of the density on a bond between two like atoms of a non-metal or metalloid to those atoms.", "Electrons between the atoms, as in an electride, count as an atom's unless the density has a maximum there."], "caution": "The crystal's structure or ground state is in some doubt; see the notes after the results.", "structure": {"cell": {"a": 11.973, "b": 3.283, "c": 7.172, "beta": 104.76}, "sites": [["Zr", "4i", 0.1432, 0, 0.0332], ["Zr", "4i", 0.1892, 0, 0.627], ["In", "4i", 0.4706, 0, 0.6993]], "relaxed_in": "r²SCAN", "starting_structure": "a calculated one from the Alexandria database"}, "values": {"mean_charges_e": {"Zr": 0.58, "In": -1.04}, "charges_of_unlike_sites_e": {"Zr1": 0.64, "Zr2": 0.53}, "mean_basin_volumes_Å3": {"Zr": 20.2, "In": 27.0}, "electrons_outside_the_atoms_per_formula_unit": 0.13}, "ground_state": {"method": "r²SCAN", "program": "our DFT code", "energy_above_hull_meV_per_atom": 49, "magnetic_order": "none"}, "notes_on_the_results": {"notes": ["The density has maxima away from the nuclei, whose 0.13 electrons per formula unit belong to no atom.", "The remaining notes are on the crystal's structure and ground state.", "Another structure of this formula, one built by analogy in space group P6_3/mmc, lies 40 meV per atom below the crystal."]}, "run_times": {"this_property": ["Our DFT code, r²SCAN single point with Bader charges (6 atoms, 768 k-points): 18 s on 16 vCPUs (Intel Xeon)."]}}